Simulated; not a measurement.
{"formula": "Hf2SnC", "space_group": "P6_3/mmc", "property": "the elastic constants, and the bulk, shear and Young's moduli", "method": {"name": "small strains, starting from the crystal as relaxed in PBEsol", "program": "our DFT code", "run_in": "PBEsol", "as_run": ["Our DFT code strained the relaxed crystal, in PBEsol."], "in_general": "The cell is strained slightly along each independent direction, its atoms are relaxed, and the elastic constants are read from the stresses, in the ground state's own method and magnetic order. The moduli are Hill's means for a dense polycrystal at 0 K. They say how a perfect crystal gives at first, and nothing of when it yields or breaks. Our DFT code, VASP or ABINIT gives the forces and stresses, and our own scripts fit the constants to them. Outside our DFT code they also relax the atoms, and they correct VASP's stress for its cutoff."}, "notes": ["Our DFT code strained the relaxed crystal, in PBEsol."], "structure": {"cell": {"a": 3.297, "c": 14.403}, "sites": [["Hf", "4f", "1/3", "2/3", 0.5851], ["Sn", "2c", "1/3", "2/3", 0.25], ["C", "2a", 0, 0, 0]], "relaxed_in": "PBEsol", "starting_structure": "a calculated one from the Materials Project"}, "values": {"bulk_modulus_in_GPa": 149, "shear_modulus_in_GPa": 93, "Young's_modulus_in_GPa": 231}, "notes_on_the_results": {"notes": ["Elastic constants in GPa (atoms relaxed under strains of about 2%, x along a and y in the plane of a and b): C₁₁ = 261, C₁₂ = 66.1, C₁₃ = 109, C₃₃ = 257, C₄₄ = 105.", "A polycrystal, by Hill's mean: bulk modulus 149 GPa, shear modulus 93.1 GPa, Young's modulus 231 GPa, Poisson's ratio 0.24."]}, "run_times": {"this_calculation": ["Our DFT code, PBEsol relaxation in a fixed cell for the elastic constants, 4 runs (8 atoms, 2,205 k-points): from 14 s (3 steps) to 1.9 min (4 steps) on 16 vCPUs, summing to 4.1 min."]}}